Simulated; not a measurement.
{"formula": "MgInAlS4", "space_group": "I-4", "property": "Bader charges", "method": {"name": "r²SCAN, with Bader's analysis of the density", "program": "our DFT code", "known_error": "In our tests on over 100 crystals, our DFT code's and VASP's mean charges of an element differed by 0.01 e in the median, and by about 0.3 e at most, in perchlorates, where our DFT code's match a calculation with all the electrons."}, "notes": ["A Bader charge is not an oxidation state: in a salt it's usually smaller, and in an alloy it also counts how the atoms share the space.", "Our own script averages the atoms' charges, and gives any maximum of the density on a bond between two like atoms of a non-metal or metalloid to those atoms.", "The remaining notes are on the crystal's structure and ground state.", "The gap in r²SCAN is typically 20 to 30% too narrow, by our tests."], "structure": {"cell": {"a": 5.716, "c": 10.312}, "sites": [["Mg", "2a", 0, 0, 0], ["In", "2b", 0, 0, 0.5], ["Al", "2c", 0, 0.5, 0.25], ["S", "8g", 0.2371, 0.2599, 0.1368]], "relaxed_in": "r²SCAN", "starting_structure": "a calculated one, made by putting other elements into a structure from the Materials Project or the Crystallography Open Database and relaxing it with the learned potential PET-OMat"}, "values": {"mean_charges_e": {"Mg": 1.68, "In": 1.37, "Al": 2.35, "S": -1.35}, "mean_basin_volumes_Å3": {"Mg": 6.4, "In": 18.8, "Al": 5.2, "S": 34.5}}, "ground_state": {"method": "r²SCAN", "program": "our DFT code", "energy_above_hull_meV_per_atom": 15, "magnetic_order": "none"}, "run_times": {"this_property": ["Our DFT code, r²SCAN single point with Bader charges (7 atoms, 245 k-points): 9 s on 4 vCPUs (AMD EPYC)."]}}